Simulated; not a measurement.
{"formula": "RbMo3Te3", "space_group": "P6_3/m", "property": "electric field gradients and quadrupole couplings", "method": {"name": "r²SCAN+rVV10", "program": "dft", "known_error": "These runs use's own PAW data, which differ from the ground state's."}, "notes": ["The gradients are for atoms at rest. Vzz is the tensor's principal value of largest size. A coupling is the size of eQVzz/h, for the isotope's tabulated quadrupole moment Q (Stone, IAEA, INDC(NDS)-0833, 2021).", "Spin–orbit coupling is left out, which can move the gradients at and beside Te. In our tests it moved some heavy elements' by next to nothing, and Bi's in Bi₂Se₃ by over half."], "caution": "Some of these results are doubtful; see the notes after them.", "structure": {"cell": {"a": 9.854, "c": 4.59}, "sites": [["Rb", "2c", "1/3", "2/3", 0.25], ["Mo", "6h", 0.0264, 0.166, 0.25], ["Te", "6h", 0.3552, 0.299, 0.25]], "relaxed_in": "r²SCAN+rVV10", "starting_structure": "a calculated one from the Materials Project"}, "values": {"sites": {"Rb": {"Vzz_1e21_V_per_m2": 1.92, "asymmetry": 0.0, "Vzz_axis": "along c", "isotope": "87Rb", "quadrupole_coupling_size_MHz": 6.2, "highest_NQR_line_MHz": 3.1}, "Mo": {"Vzz_1e21_V_per_m2": -6.8, "asymmetry": 0.41, "isotope": "95Mo", "quadrupole_coupling_size_MHz": 3.61, "highest_NQR_line_MHz": 1.05}, "Te": {"Vzz_1e21_V_per_m2": -18.0, "asymmetry": 0.76}}}, "ground_state": {"method": "r²SCAN+rVV10", "program": "dft", "energy_above_hull_meV_per_atom": 0, "magnetic_order": "none"}, "notes_on_the_results": {"notes": ["At Mo and Te, a coarser mesh of k-points may change the gradient by up to a quarter, or by 0.04 × 10²¹ V/m² where it is small.", "The remaining notes are on the crystal's structure and ground state.", "The ground state's bands, in r²SCAN+rVV10, touch or overlap only slightly, and that functional can close a real gap."]}, "run_times": {"this_property": ["r²SCAN+rVV10 single point with electric field gradients (14 atoms, 686 k-points): 91 s on 4 vCPUs (Intel Xeon).", "r²SCAN+rVV10 single point with electric field gradients on a coarser k-mesh as a check (14 atoms, 275 k-points): 61 s on 4 vCPUs (Intel Xeon).", "Together these used 10 vCPU-minutes."]}}